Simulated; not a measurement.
{"formula": "Ni3Sb", "space_group": "Fm-3m", "property": "plasma frequency and Fermi velocity", "method": {"name": "r²SCAN", "program": "The DFT code and BoltzTraP2 26.3.1", "known_error": "In our tests on 28 metals, its plasma frequencies missed the measured ones by 13% in the median and were mostly too high, most of all in the magnets Fe and FeSn, at 1.7 and 2.6 times the measured."}, "notes": ["BoltzTraP2 interpolated the bands from 145 irreducible k-points. The sums over the Fermi surface are at 300 K, without spin–orbit coupling. The plasma frequency is Drude's, unscreened. All electrons are taken to have one mean free path λ, which isn't calculated. Correlations that make electrons heavier are left out.", "The remaining notes are on the crystal's structure and ground state.", "A real form can lie above another if it is made at high pressure or temperature. DFT can also misrank two forms, as r²SCAN puts rutile above anatase, and hcp Co above bcc."], "caution": "The crystal's structure or ground state is in some doubt; see the notes after the results.", "structure": {"cell": {"a": 5.865}, "sites": [["Ni", "4a", 0, 0, 0], ["Ni", "8c", 0.25, 0.25, 0.25], ["Sb", "4b", 0.5, 0.5, 0.5]], "relaxed_in": "r²SCAN", "starting_structure": "a calculated one from the Materials Project"}, "values": {"plasma_frequency_eV": 6.44, "rms_fermi_velocity_1e5_m_per_s": 5.74, "resistivity_times_mean_free_path_1e-16_ohm_m2": 6.83}, "ground_state": {"method": "r²SCAN", "program": "dft", "energy_above_hull_meV_per_atom": 68, "magnetic_order": "none"}, "notes_on_the_results": {"notes": ["The remaining notes are on the crystal's structure and ground state.", "Another structure of this formula, one built by analogy with a form of Pt₃Sb, in space group I4/mmm, lies 48 meV per atom below the crystal."]}, "run_times": {"this_property": ["r²SCAN single point with band energies, 3 runs (4 atoms, 1,024 k-points): from 4 s (bands at 145 k-points) to 6 s (bands at 320 k-points) on 4 vCPUs (AMD EPYC), summing to 16 s.", "BoltzTraP2, band interpolation and Boltzmann transport, 2 runs (4 atoms, 3 bands): 8 s (56 irreducible k-points) and 9 s (145 irreducible k-points) on 4 vCPUs (Intel Xeon).", "Together these used 2.2 vCPU-minutes."]}}